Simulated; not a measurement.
{"material": "amorphous SiO₂/largely crystalline HfO₂ with an oxide layer of 75% Tc and 25% Be", "family": "dipole layers between amorphous silica and largely crystalline hafnia", "design": {"dopant": "Be", "codopant": "Tc", "share": 75}, "added_cations_1e14_per_cm2": {"Be": 1.81, "Tc": 5.44}, "method": "Learned potentials made this structure. NEP89 quenched the two films, and PET-MAD relaxed them, and then, with every mass set to 25 u, melted the middle of the stack at 5000 K, held it at 3200 K for 4.5 ps, cooled it to 1400 K in 9 ps and then to 100 K, and relaxed it. r²SCAN at 500 eV (PAW, Γ point, dipole correction) then relaxed it for up to 12 steps, towards 0.12 eV/Å. Atoms tagged 0 stayed where the potentials put them, and those tagged 2 moved as one body. The undoped stacks' and crystalline oxides' values were calculated beforehand in the DFT code, with the same PAW files. A threshold shift is the vacuum step of a blank, which is the same stack with a layer of HfO₂, less this stack's. In trials with Tc alone, no chain of bonds joined the silica to the hafnia in 8 of 11 cells. The shift of such a cell is that of two separate faces with the oxide between them, and not of a bonded gate stack.", "check_against_measurements": "This method missed its check: for six elements, differences between mean shifts were 0.32 V off, where 0.25 was allowed and predicting no change gives 0.44. That supports a large change's direction, and not its size. The other quantities are unchecked. No measured shift was compared for Be. No measured shift was compared for Tc.", "limits": "There is no silicon channel, gate metal or fixed charge, and the layer was put at the interface by hand. The potentials have no explicit long-range electrostatics. PET-MAD's energies favour large dipoles more than r²SCAN's do, so it probably exaggerates differences between layers. The slab's free faces can set its gap. The melt's height is fixed by an assumed volume for each oxide, which the added thickness mostly repeats.", "note": "This is one small glass. Its step scatters from glass to glass by 0.6 to 1.2 V, depending on the layer, so only the mean of many is a prediction. A state's shares are as the DFT code divides it among the atoms, and another division would give other shares.", "zero_of_the_shifts": "The blank only adds HfO₂ to HfO₂, which should shift nothing, yet its vacuum step lies 0.26 ± 0.05 V from that of the stack with no layer, for an unknown cause. So the zero of these shifts is unsure by about that much, and those from the blank were mostly more negative than the measured ones.", "left_out_of_the_mean_because": "the gap was under 0.2 eV", "r2SCAN": {"vacuum_step_hafnia_less_silica_eV": 0.15, "slab_gap_eV": 0.036, "highest_filled_state_shares": {"O": 0.96, "Si": 0.0, "Hf": 0.04, "Tc": 0.0, "Be": 0.0}, "lowest_empty_state_shares": {"O": 0.46, "Si": 0.01, "Hf": 0.0, "Tc": 0.52, "Be": 0.0}, "threshold_shift_V": -1.83, "largest_force_left_eV_per_angstrom": 0.62, "dopants": {"Be": {"effective_coordination_number": 2.88, "oxygen_bond_angstrom": 1.539, "share_of_its_oxygens_on_Si": 0.0, "share_of_its_oxygens_on_Hf": 0.67}, "Tc": {"effective_coordination_number": 3.93, "oxygen_bond_angstrom": 1.72, "share_of_its_oxygens_on_Si": 0.08, "share_of_its_oxygens_on_Hf": 0.33}}, "Si_O_Si_bridges": 47, "oxygens_on_one_Si": 2, "O_O_bonds": 0}, "structure_from_the_learned_potentials": {"cell_angstrom": [10.5, 10.5, 32.0], "elements": "O O Si O O Si O Si Si O O O Si O O O O O O O O O O Si O O O O O Si Si O Si Si O O O O Si O O O O Si Si O Si Si Si O O Si Si O Si O O O Si O O O Si O Si O O Si O O O Si O O Hf O O O Hf O Hf O O O O O O Hf O O Hf O O O O O Hf O Hf O Hf O Hf O Hf Hf O Hf Hf Hf O Hf O O Hf O O Hf O Hf O Hf O O O O O O O O Hf Hf O Hf O O O O Hf O Hf O O O O O O O O O Tc O O O O Tc Tc Tc O O O O Tc Tc O O O O O Be O O O Be O", "tags": "1011100100000111101111000110011001011110001000101000001011010010000110101212212112111221121111211222112222122221212121221122122111121112222112121111111111111111111111111111111", "positions_angstrom": [[6.716, 7.688, 11.667], [4.267, 9.809, 9.107], [1.862, 1.118, 12.042], [10.408, 2.963, 13.857], [0.253, 1.324, 11.84], [1.011, 0.326, 7.06], [6.202, 9.382, 7.187], [7.596, 0.214, 12.25], [4.406, 6.244, 7.529], [1.91, 1.123, 5.958], [3.037, 5.492, 7.919], [6.726, 3.792, 5.499], [10.164, 8.204, 6.947], [1.143, 6.442, 10.234], [8.604, 0.976, 13.265], [2.209, 10.239, 12.865], [8.679, 3.134, 11.847], [7.624, 4.59, 7.917], [2.39, 8.89, 10.674], [9.586, 9.845, 15.301], [2.309, 2.468, 12.868], [2.601, 0.957, 10.593], [8.337, 10.475, 8.177], [10.288, 6.881, 9.489], [7.386, 8.302, 9.226], [1.998, 3.975, 9.674], [8.398, 9.63, 11.331], [5.408, 3.419, 7.781], [9.9, 5.67, 8.483], [2.748, 8.816, 12.27], [5.89, 8.466, 12.836], [10.489, 1.35, 7.765], [3.357, 1.663, 6.485], [1.733, 5.066, 10.814], [8.288, 2.269, 6.846], [0.697, 4.338, 11.824], [4.773, 10.4, 18.788], [1.839, 4.926, 14.024], [7.941, 8.188, 10.727], [9.252, 4.658, 5.995], [2.946, 2.609, 7.766], [0.332, 9.541, 6.334], [4.349, 8.638, 12.44], [2.288, 4.052, 8.095], [7.985, 3.82, 6.527], [8.599, 2.178, 9.481], [7.653, 2.635, 10.698], [4.647, 9.438, 7.566], [2.763, 10.123, 9.655], [0.233, 6.815, 6.312], [1.908, 10.267, 8.284], [6.268, 4.406, 8.77], [8.918, 1.454, 8.084], [4.84, 5.424, 6.163], [1.232, 3.665, 13.207], [10.433, 8.205, 8.561], [2.15, 7.517, 13.063], [6.586, 3.766, 10.217], [7.622, 9.087, 7.841], [9.185, 7.154, 10.656], [4.16, 0.255, 6.713], [5.475, 5.844, 8.737], [9.611, 2.114, 12.71], [4.175, 7.852, 7.319], [10.364, 5.351, 6.951], [8.543, 8.26, 6.788], [1.026, 4.237, 7.093], [2.782, 6.022, 13.25], [6.141, 7.571, 14.171], [4.233, 2.712, 5.569], [6.887, 1.327, 11.291], [5.255, 3.833, 6.184], [8.083, 5.851, 14.215], [6.685, 0.703, 26.441], [6.094, 2.395, 22.006], [6.688, 4.203, 26.45], [1.434, 0.701, 26.441], [3.088, 8.244, 18.993], [2.73, 9.444, 26.072], [9.521, 1.293, 20.296], [1.257, 5.968, 22.285], [9.455, 2.451, 24.682], [1.112, 3.516, 17.951], [9.943, 9.061, 20.056], [7.954, 3.123, 22.093], [9.127, 7.703, 26.493], [6.733, 5.95, 24.489], [1.197, 8.007, 19.334], [1.189, 2.68, 20.978], [6.73, 9.453, 24.483], [3.374, 0.46, 20.599], [0.407, 8.731, 17.484], [4.12, 2.291, 21.133], [5.579, 7.656, 22.882], [6.734, 2.46, 24.487], [10.163, 0.991, 17.518], [0.555, 1.99, 19.158], [1.482, 5.947, 24.489], [2.732, 2.447, 26.075], [6.686, 7.704, 26.442], [6.319, 9.431, 22.255], [5.929, 7.541, 17.781], [7.981, 9.45, 26.067], [4.202, 9.446, 24.682], [0.068, 0.701, 24.967], [7.982, 2.449, 26.071], [1.747, 9.159, 21.075], [7.982, 5.95, 26.074], [2.731, 5.945, 26.076], [0.067, 7.7, 24.968], [3.875, 7.697, 26.499], [8.161, 10.203, 19.974], [3.88, 4.196, 26.501], [5.507, 0.675, 22.92], [5.316, 7.698, 24.971], [1.616, 6.344, 17.753], [4.204, 5.948, 24.688], [10.388, 9.417, 22.06], [1.434, 7.697, 26.444], [0.071, 4.2, 24.971], [7.737, 5.686, 18.67], [9.773, 2.544, 22.015], [9.126, 0.698, 26.492], [9.453, 9.451, 24.676], [6.733, 0.865, 20.754], [3.874, 0.692, 26.494], [1.484, 2.457, 24.488], [7.807, 5.79, 21.394], [5.367, 4.162, 22.837], [0.089, 7.618, 22.847], [5.011, 7.995, 19.408], [5.321, 4.2, 24.975], [0.233, 4.181, 22.831], [2.51, 2.694, 22.496], [2.878, 4.693, 22.246], [4.207, 2.45, 24.688], [1.48, 9.448, 24.485], [9.13, 4.198, 26.495], [5.316, 0.698, 24.969], [8.353, 9.649, 22.024], [4.588, 5.948, 22.255], [1.437, 4.2, 26.449], [10.398, 0.815, 22.85], [9.454, 5.95, 24.685], [0.896, 6.394, 20.4], [6.474, 3.666, 20.083], [6.736, 8.755, 20.268], [5.02, 6.317, 20.416], [2.602, 0.734, 22.372], [4.137, 6.028, 14.118], [2.36, 4.778, 17.78], [6.102, 5.061, 15.821], [1.675, 0.077, 15.77], [5.462, 10.398, 16.041], [9.719, 4.804, 16.242], [7.851, 4.708, 20.118], [5.961, 5.714, 14.286], [5.861, 0.519, 17.548], [3.034, 5.449, 11.735], [8.37, 7.226, 16.695], [3.42, 4.635, 19.07], [7.511, 0.022, 17.983], [0.216, 10.158, 16.49], [9.205, 6.227, 15.51], [9.41, 3.906, 20.015], [3.248, 4.504, 16.385], [2.016, 0.754, 19.164], [4.339, 9.266, 21.239], [6.487, 9.936, 13.109], [7.22, 6.854, 17.702], [5.74, 2.19, 17.478], [2.927, 7.196, 22.377], [6.15, 4.63, 13.036], [3.013, 8.576, 21.788], [0.028, 7.043, 14.894]]}, "structure_after_r2SCAN": {"cell_angstrom": [10.5, 10.5, 32.0], "elements": "O O Si O O Si O Si Si O O O Si O O O O O O O O O O Si O O O O O Si Si O Si Si O O O O Si O O O O Si Si O Si Si Si O O Si Si O Si O O O Si O O O Si O Si O O Si O O O Si O O Hf O O O Hf O Hf O O O O O O Hf O O Hf O O O O O Hf O Hf O Hf O Hf O Hf Hf O Hf Hf Hf O Hf O O Hf O O Hf O Hf O Hf O O O O O O O O Hf Hf O Hf O O O O Hf O Hf O O O O O O O O O Tc O O O O Tc Tc Tc O O O O Tc Tc O O O O O Be O O O Be O", "tags": "1011100100000111101111000110011001011110001000101000001011010010000110101212212112111221121111211222112222122221212121221122122111121112222112121111111111111111111111111111111", "positions_angstrom": [[6.724, 7.658, 11.692], [4.267, 9.809, 9.107], [1.86, 1.115, 12.052], [10.39, 2.954, 13.859], [0.247, 1.295, 11.859], [1.011, 0.326, 7.06], [6.202, 9.382, 7.187], [7.575, 0.201, 12.25], [4.406, 6.244, 7.529], [1.91, 1.123, 5.958], [3.037, 5.492, 7.919], [6.726, 3.792, 5.499], [10.164, 8.204, 6.947], [1.142, 6.44, 10.228], [8.594, 0.935, 13.273], [2.233, 10.239, 12.865], [8.676, 3.104, 11.859], [7.624, 4.59, 7.917], [2.377, 8.89, 10.669], [9.417, 10.074, 16.492], [2.292, 2.472, 12.864], [2.59, 0.956, 10.593], [8.337, 10.475, 8.177], [10.288, 6.881, 9.489], [7.386, 8.302, 9.226], [2.0, 3.976, 9.673], [8.38, 9.618, 11.332], [5.408, 3.419, 7.781], [9.9, 5.67, 8.483], [2.731, 8.804, 12.269], [5.868, 8.441, 12.838], [10.489, 1.35, 7.765], [3.357, 1.663, 6.485], [1.722, 5.06, 10.819], [8.288, 2.269, 6.846], [0.686, 4.335, 11.824], [4.71, 10.226, 19.865], [1.816, 4.927, 14.032], [7.93, 8.175, 10.734], [9.252, 4.658, 5.995], [2.946, 2.609, 7.766], [0.332, 9.541, 6.334], [4.329, 8.572, 12.418], [2.288, 4.052, 8.095], [7.985, 3.82, 6.527], [8.599, 2.178, 9.481], [7.653, 2.627, 10.702], [4.647, 9.438, 7.566], [2.76, 10.125, 9.66], [0.233, 6.815, 6.312], [1.908, 10.267, 8.284], [6.268, 4.406, 8.77], [8.918, 1.454, 8.084], [4.84, 5.424, 6.163], [1.209, 3.664, 13.219], [10.433, 8.205, 8.561], [2.104, 7.518, 13.061], [6.592, 3.766, 10.215], [7.622, 9.087, 7.841], [9.179, 7.148, 10.648], [4.16, 0.255, 6.713], [5.475, 5.844, 8.737], [9.6, 2.082, 12.733], [4.175, 7.852, 7.319], [10.364, 5.351, 6.951], [8.543, 8.26, 6.788], [1.026, 4.237, 7.093], [2.742, 6.026, 13.254], [6.096, 7.623, 14.23], [4.233, 2.712, 5.569], [6.884, 1.317, 11.281], [5.255, 3.833, 6.184], [7.919, 5.983, 14.992], [6.623, 0.558, 27.576], [6.106, 2.246, 23.104], [6.626, 4.058, 27.586], [1.372, 0.556, 27.576], [2.99, 8.06, 20.098], [2.667, 9.298, 27.207], [9.544, 1.134, 21.5], [1.127, 5.834, 23.387], [9.393, 2.306, 25.817], [1.132, 3.576, 19.174], [9.832, 8.901, 21.189], [7.952, 2.987, 23.161], [9.064, 7.558, 27.628], [6.671, 5.804, 25.624], [1.078, 7.937, 20.441], [1.184, 2.579, 22.285], [6.668, 9.308, 25.619], [3.296, 0.307, 21.704], [0.372, 8.968, 18.621], [4.124, 2.124, 22.202], [5.493, 7.494, 24.019], [6.672, 2.314, 25.622], [10.086, 1.193, 18.686], [0.526, 2.038, 20.441], [1.42, 5.802, 25.624], [2.67, 2.302, 27.21], [6.624, 7.559, 27.577], [6.226, 9.257, 23.39], [5.932, 7.37, 18.933], [7.919, 9.304, 27.202], [4.14, 9.3, 25.817], [0.006, 0.556, 26.102], [7.92, 2.304, 27.206], [1.667, 9.066, 22.183], [7.92, 5.805, 27.209], [2.668, 5.8, 27.212], [0.005, 7.555, 26.103], [3.813, 7.552, 27.634], [8.099, 10.084, 21.124], [3.818, 4.05, 27.636], [5.483, 0.543, 24.036], [5.254, 7.552, 26.106], [1.045, 6.419, 18.75], [4.142, 5.802, 25.823], [10.298, 9.277, 23.194], [1.371, 7.552, 27.579], [0.008, 4.055, 26.107], [7.763, 5.518, 19.783], [9.792, 2.395, 23.273], [9.064, 0.552, 27.628], [9.391, 9.306, 25.811], [6.687, 0.798, 21.799], [3.812, 0.547, 27.63], [1.422, 2.312, 25.623], [7.876, 5.636, 22.514], [5.168, 3.938, 23.962], [-0.002, 7.488, 23.982], [4.929, 7.811, 20.531], [5.259, 4.054, 26.11], [0.026, 4.154, 23.988], [2.756, 2.552, 23.693], [2.734, 4.574, 23.321], [4.144, 2.304, 25.823], [1.418, 9.303, 25.62], [9.067, 4.053, 27.63], [5.253, 0.552, 26.104], [8.254, 9.542, 23.155], [4.447, 5.805, 23.397], [1.375, 4.055, 27.585], [10.342, 0.624, 24.027], [9.392, 5.805, 25.82], [0.824, 6.308, 21.498], [6.449, 3.579, 21.212], [6.64, 8.643, 21.395], [4.944, 6.158, 21.576], [2.57, 0.614, 23.489], [4.107, 6.046, 14.117], [2.006, 4.981, 18.553], [5.676, 5.344, 16.224], [1.527, 0.31, 16.842], [5.452, 10.108, 17.147], [9.707, 4.724, 16.757], [7.875, 4.547, 21.248], [5.867, 5.809, 14.631], [5.834, 0.283, 18.627], [3.015, 5.45, 11.743], [8.246, 6.94, 17.654], [3.456, 5.164, 19.379], [7.484, -0.18, 19.095], [0.111, 10.38, 17.633], [9.084, 6.21, 16.303], [9.424, 3.727, 21.082], [2.354, 4.769, 16.911], [1.946, 0.753, 20.309], [4.252, 9.105, 22.349], [6.438, 9.927, 13.074], [7.189, 6.638, 18.826], [5.742, 1.948, 18.476], [2.822, 7.07, 23.511], [6.26, 4.543, 13.608], [2.914, 8.433, 22.892], [-0.169, 7.189, 15.77]]}, "run_times": ["melt and quench of 2 cells with the learned potential PET-MAD, 64 runs (175 atoms): 2,237 to 7,540 s each on 4 vCPUs (AMD EPYC, Intel Xeon).", "r²SCAN relaxation, 126 runs (175 atoms): 213 to 1,659 s each on 16 vCPUs (AMD EPYC, Intel Xeon).", "HSE06 single point, 3 runs (175 atoms): 982 to 1,616 s each on 16 vCPUs (AMD EPYC, Intel Xeon)."]}